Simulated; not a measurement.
{"formula": "CaTi2Pt2", "space_group": "I4/mmm", "property": "Bader charges", "method": {"name": "r²SCAN, with Bader's analysis of the density", "program": "our DFT code", "known_error": "In our tests on over 100 crystals, our DFT code's and VASP's mean charges of an element differed by 0.01 e in the median, and by about 0.3 e at most, in perchlorates, where our DFT code's match a calculation with all the electrons."}, "notes": ["A Bader charge is not an oxidation state: in a salt it's usually smaller, and in an alloy it also counts how the atoms share the space.", "Our own script averages the atoms' charges, and gives any maximum of the density on a bond between two like atoms of a non-metal or metalloid to those atoms.", "Electrons between the atoms, as in an electride, count as an atom's unless the density has a maximum there.", "The values leave out spin–orbit coupling."], "values": {"mean_charges_e": {"Ca": 1.42, "Ti": 1.4, "Pt": -2.11}, "mean_basin_volumes_Å3": {"Ca": 14.2, "Ti": 11.4, "Pt": 31.8}}, "structure": {"cell": {"a": 4.369, "c": 10.52}, "sites": [["Ca", "2a", 0, 0, 0], ["Ti", "4d", 0, 0.5, 0.25], ["Pt", "4e", 0, 0, 0.3749]], "relaxed_in": "r²SCAN", "starting_structure": "a calculated one from the Alexandria database"}, "ground_state": {"method": "r²SCAN", "program": "our DFT code", "energy_above_hull_meV_per_atom": 7, "magnetic_order": "none"}, "run_times": {"this_property": ["Our DFT code, r²SCAN single point with Bader charges (5 atoms, 864 k-points): 13 s on 4 vCPUs (AMD EPYC)."]}}